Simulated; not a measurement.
{"formula": "ZnInTiF6", "space_group": "C2/c", "property": "band gap", "method": {"name": "HSE06, without phonons or spin–orbit coupling", "program": "dft", "known_error": "In our tests on 44 magnetic insulators of 3d metals, HSE06 missed the measured gap, mostly an edge of absorption, by 0.7 eV on average, and was usually too wide."}, "notes": ["Excitations within a partly filled d shell can absorb light far below this gap.", "HSE06 with spin–orbit coupling isn't set up here for magnets.", "Spin–orbit coupling, which is left out, may change this gap.", "Coordinates of k are in the reciprocal axes of the conventional cell.", "The remaining notes are on the crystal's structure and ground state.", "r²SCAN+U can choose the wrong magnetic order, or give one to a crystal that really has none.", "A U can give moments to a compound with one d electron that really has none, as it does the metal SrVO₃, and VO₂, whose ions really pair.", "With a U, an order of the d orbitals can distort a crystal far more than it really does."], "caution": "The crystal's structure or ground state is in some doubt; see the notes after the results.", "structure": {"cell": {"a": 5.43, "b": 9.421, "c": 11.662, "beta": 90.11}, "sites": [["Zn", "4e", 0, 0.3299, 0.25], ["In", "4a", 0, 0, 0], ["Ti", "4e", 0, 0.6647, 0.25], ["F", "8f", 0.1206, 0.4985, 0.6591], ["F", "8f", 0.1806, 0.1927, 0.6584], ["F", "8f", 0.1924, 0.1884, 0.156]], "relaxed_in": "r²SCAN+U (U = 1.4 eV on Ti)", "starting_structure": "a calculated one from the Alexandria database"}, "values": {"band_gap_eV": 3.34, "gap_type": "direct", "valence_top_at": "zone-boundary point k = (0.5, 0.5, 0)", "conduction_bottom_at": "zone-boundary point k = (0.5, 0.5, 0)", "least_direct_gap_eV": 3.34, "band_gap_with_spin_orbit_eV": null, "sizes_of_the_largest_moments_within_atomic_spheres_μB": {"Ti": 0.73}}, "ground_state": {"method": "r²SCAN+U", "program": "dft", "energy_above_hull_meV_per_atom": 56, "band_gap_eV": 2.05, "magnetic_order": "ferromagnetic", "kind_of_order_is_decided_in_this_method": false}, "notes_on_the_results": {"notes": ["Both edges belong to the majority spin.", "The conduction bands are as low at a point near k = (0.6, 0, −0.5), to within 0.01 eV.", "The remaining notes are on the crystal's structure and ground state.", "The crystal's relaxation began in space group P-31c with 18 atoms in the primitive cell, and didn't keep that symmetry.", "The magnetic order is undecided, since the lowest states are too close to rank with confidence."]}, "run_times": {"this_property": ["HSE06 single point with band energies (18 atoms, 30 k-points, bands at 5 k-points, spin-polarised): 96 s on 16 vCPUs (AMD EPYC)."]}}